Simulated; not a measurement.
{"series": "Loss of SiMe3 from Zr(SiMe3)Z3 as a radical, in the gas", "what_changes": "the ligand Z, which stays", "about": "These values are gathered from the members' own records, and the series may have further members that aren't given here. A pair of members is compared in the methods that have both. The methods disagree on it if two put it in opposite orders, each by more than any stated margin, and it's otherwise too close to tell if one is within that margin. Signs are counted likewise. A percentage is null where the mean size is within the margin. Agreement between methods doesn't show that they're right.", "quantities": [{"quantity": "the reaction's enthalpy at 298 K, in kJ/mol", "methods_and_checks": ["Single points, in Gaussian bases, on PBE0-D3(BJ) structures, with shared vibrational and spin–orbit terms. CCSD(T) is in a triple-zeta basis, with MP2's correction to quadruple zeta. A member may never have been made. The check that follows covers only the members that are marked as within it. On 30 measured transition metals' bond enthalpies (nearly all to F, Cl or methyl, and none of them to Zr or Hf), ωB97M-V is off by a mean of 18 kJ/mol (4.8%), and passes the marks that were set beforehand."], "members": [{"member": "Zr(SiMe3)4 (Z = SiMe3, trimethylsilyl)", "ωB97M-V": 235.1, "PBE0-D3(BJ)": 232.1, "r²SCAN-D4": 219.7, "ωB97M(2)": 238.3}, {"member": "Zr(SiMe3)Cl3 (Z = Cl)", "ωB97M-V": 233.2, "PBE0-D3(BJ)": 227.5, "r²SCAN-D4": 217.4, "ωB97M(2)": 232.4, "CCSD(T)": 235.8}, {"member": "Zr(SiMe3)(NMe2)3 (Z = NMe2, dimethylamido)", "ωB97M-V": 270.6, "PBE0-D3(BJ)": 255.0, "r²SCAN-D4": 241.4, "ωB97M(2)": 267.5, "CCSD(T)": 269.1}, {"member": "Zr(SiMe3)(OMe)3 (Z = OMe, methoxo)", "ωB97M-V": 246.6, "PBE0-D3(BJ)": 234.6, "r²SCAN-D4": 221.9, "ωB97M(2)": 243.2, "CCSD(T)": 246.4}], "agreement": {"margin": 4.0, "all methods": {"on_each_member's_sign": {"agree": 4, "disagree": 0}, "on_each_pair's_order": {"agree": 4, "disagree": 0, "too_close_to_tell": 2}}, "PBE0-D3(BJ) against ωB97M-V": {"on_each_member's_sign": {"agree": 4, "disagree": 0}, "on_each_pair's_order": {"agree": 4, "disagree": 0, "too_close_to_tell": 2}, "mean_difference": -9.08, "mean_absolute_difference_as_percent_of_the_mean_size": 3.7, "mean_absolute_difference_in_changes_between_members_as_percent_of_their_mean_size": 35.7}, "r²SCAN-D4 against ωB97M-V": {"on_each_member's_sign": {"agree": 4, "disagree": 0}, "on_each_pair's_order": {"agree": 4, "disagree": 0, "too_close_to_tell": 2}, "mean_difference": -21.3, "mean_absolute_difference_as_percent_of_the_mean_size": 8.6, "mean_absolute_difference_in_changes_between_members_as_percent_of_their_mean_size": 40.7}, "ωB97M(2) against ωB97M-V": {"on_each_member's_sign": {"agree": 4, "disagree": 0}, "on_each_pair's_order": {"agree": 5, "disagree": 0, "too_close_to_tell": 1}, "mean_difference": -1.02, "mean_absolute_difference_as_percent_of_the_mean_size": 1.1, "mean_absolute_difference_in_changes_between_members_as_percent_of_their_mean_size": 17.9}, "CCSD(T) against ωB97M-V": {"on_each_member's_sign": {"agree": 3, "disagree": 0}, "on_each_pair's_order": {"agree": 3, "disagree": 0}, "mean_difference": 0.3, "mean_absolute_difference_as_percent_of_the_mean_size": 0.6, "mean_absolute_difference_in_changes_between_members_as_percent_of_their_mean_size": 11.0}}}, {"quantity": "the length of the bond that breaks, in Å", "methods_and_checks": ["Relaxed in PBE0-D3(BJ), in the DFT code. On 33 measured gas-phase bond lengths, PBE0-D3(BJ) is off by a mean of 0.009 Å (0.5%), and passes the marks that were set beforehand."], "members": [{"member": "Zr(SiMe3)4 (Z = SiMe3, trimethylsilyl)", "PBE0-D3(BJ)": 2.752}, {"member": "Zr(SiMe3)Cl3 (Z = Cl)", "PBE0-D3(BJ)": 2.72}, {"member": "Zr(SiMe3)(NMe2)3 (Z = NMe2, dimethylamido)", "PBE0-D3(BJ)": 2.772}, {"member": "Zr(SiMe3)(OMe)3 (Z = OMe, methoxo)", "PBE0-D3(BJ)": 2.766}]}]}